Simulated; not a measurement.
{"material": "amorphous ZrO₂", "defect": "interstitial Ru", "method": "These results are calculated by density functional theory, in the hybrid HSE06 unless a key names another functional. The film is modelled by 6 periodic cells, with no surface, which were chosen from 12 for a low energy and a wide gap. First the learned potential PET-MAD-S 1.6 quenched them from the melt at about 70 K/ps, with springs to keep hot anions from pairing. r²SCAN then aged each by keeping whichever of over 100 local disturbances lowered it, and r²SCAN+rVV10 relaxed it to zero stress. Plain r²SCAN then relaxed its atoms once more. Each site is a random hollow of a cell. The film only relaxes about the defect, and isn't melted or annealed with it, so an impurity that was there during growth may be bonded otherwise. The search can move the defect by a bond or more, and to another place at each charge. Our plane-wave PAW DFT code relaxed each charge at fixed volume and spin, first in r²SCAN (500 eV) from distorted starts and from the neighbouring charges' structures, and then in HSE06 (450 eV) from the best of those, at Γ. Spin–orbit coupling and zero-point motion are left out. Charged cells have Kumagai and Oba's correction, and vertical levels that of Gake et al., both in our own code, with the film's dielectric constants from perturbation theory in r²SCAN, at Γ in one to three of its cells.", "known_error": "In our tests, mostly on vacancies, H and main-group guests in oxides and nitrides, a site's thermodynamic level in HSE06 moved by 0.05 eV in VASP at the same structures (root mean square), by 0.2 in a cell four times as large, and by 0.2 with 60% more starts, which moved a mean of six sites by 0.1. Most hardly moved, and a few by 1 eV or more. Those starts moved HSE06's vertical levels by 0.4 eV, and formation energies in both HSE06 and r²SCAN by 0.2, apart from two sites in Si₃N₄. Where we compared them, HSE06's gaps of such cells lay from about 1.5 eV under measured ones (SiO₂ and AlN) to about 1 over (Nb₂O₅), so whether a level near an edge is in a real film's gap isn't settled.", "check_against_measurements": "In HSE06, eleven vertical levels in amorphous oxides were 0.9 eV from measured absorption, photoemission and detrapping energies (root mean square), which misses our bar of 0.6, though an absorption also has the attraction that these leave out. The error in a change was 1.2 eV, against 2.1 for predicting none. HSE06's thermodynamic levels in two silicate glasses failed against redox potentials in melts: under 80% of pairs were in order, and changes were worse than predicting none. A melt compensates each charge and these cells don't, and the errors follow the defect's charge, by about 1 eV for each unit.", "definitions": "A level is the Fermi level at which two relaxed charges are equal in energy, whatever barrier lies between them. A vertical level keeps the atoms of its first charge, and has no attraction between electron and hole. Each method's edges are its own highest filled and lowest empty levels of the same cell with nothing added. They can be tail states, and they and the film's own traps can lie on the miscoordinated atoms that a fast quench leaves. U is the level at which a charge gains an electron less that at which it loses one. It is given only at sites where every carrier is on or beside the defect, and the spin on the Ru changes in both steps with no bond between anions made or broken, so its mean needn't be the difference of the mean levels. A carrier counts as spread if under about half of it lies in a sphere of 15 atoms' volume. So small a cell can't hold a shallow, hydrogen-like state. A state with no unpaired electron is spin-restricted. Each method has its own state of each charge, which is the lowest that it found, except that one with a spread carrier has to be 0.7 eV lower to count, and one with a carrier trapped elsewhere 0.5 eV. Charges that weren't tried can be lower, as the film itself can trap further carriers. A bond is any contact within 0.45 Å of the covalent radii's sum that no third atom bridges at over 80°. Formation energies have the Fermi level at the method's own valence edge, and exchange atoms with hcp Ru. They leave out what the glass itself gained, where undoing the defect shows a gain. If the Ru held all the change, its formal valence would be the charge. An atom's spin or share is that in its Voronoi cell.", "charges_tried": ["+4", "+3", "+2", "+1", "0"], "charges_left_out_as_too_large_for_the_cell": ["+6", "+5"], "site": "5 of 6", "place_angstrom": [3.38, 10.38, 1.04], "the_host_cells_atoms_by_number_of_bonds_in_r2scan": {"O": {"2": 2, "3": 42, "4": 27, "5": 1}, "Zr": {"5": 1, "6": 13, "7": 16, "8": 6}}, "structure_before_relaxing_made_from_the_r2scan_host": {"lattice_angstrom": [[11.204, 0.225, 0.148], [0.222, 10.818, -0.21], [0.147, -0.21, 11.094]], "positions_angstrom": {"O1": [10.89, 10.2, 6.5], "O2": [0.36, 4.47, 8.98], "O3": [2.7, 1.7, 4.26], "O4": [1.97, 10.28, 7.81], "O5": [10.08, 2.82, 10.54], "O6": [5.48, 2.83, 4.78], "O7": [5.04, 0.45, 3.21], "O8": [6.17, 8.89, 4.09], "O9": [1.92, 9.09, 10.5], "O10": [4.14, 3.15, 9.76], "O11": [0.84, 1.11, 2.37], "O12": [7.77, 1.85, 2.73], "O13": [2.63, 1.55, 0.39], "O14": [1.19, 3.8, 0.32], "O15": [4.67, 7.08, 9.78], "O16": [3.24, 2.9, 6.46], "O17": [1.28, 7.68, 4.29], "O18": [2.52, 5.21, 7.84], "O19": [7.47, 0.06, 6.06], "O20": [2.7, 5.44, 1.47], "O21": [10.28, 1.81, 4.56], "O22": [6.87, 7.38, 0.7], "O23": [0.3, 4.13, 6.04], "O24": [10.19, 2.56, 7.76], "O25": [10.8, 9.93, 1.43], "O26": [4.38, 7.54, 1.71], "O27": [7.12, 6.85, 3.22], "O28": [11.03, 7.25, 10.78], "O29": [4.79, 0.23, 5.97], "O30": [9.69, 4.94, 4.52], "O31": [9.7, 10.87, 9.05], "O32": [9.7, 5.46, 0.85], "O33": [10.07, 2.91, 2.05], "O34": [9.14, 7.84, 1.9], "O35": [2.51, 10.11, 5.38], "O36": [2.15, 5.13, 4.26], "O37": [9.0, 8.88, 10.55], "O38": [9.23, 0.97, 0.76], "O39": [6.36, 2.26, 7.9], "O40": [8.51, 8.19, 6.68], "O41": [6.8, 10.05, 9.03], "O42": [8.43, 10.26, 3.4], "O43": [9.81, 7.74, 4.38], "O44": [4.18, 0.34, 8.48], "O45": [7.2, 5.64, 5.64], "O46": [0.42, 6.78, 6.59], "O47": [3.89, 7.79, 4.62], "O48": [4.35, 9.53, 10.66], "O49": [1.83, 1.82, 8.64], "O50": [10.95, 10.18, 3.94], "O51": [1.6, 7.66, 1.62], "O52": [2.91, 10.03, 2.82], "O53": [8.48, 4.42, 7.31], "O54": [7.82, 2.66, 5.45], "O55": [4.72, 5.53, 3.45], "O56": [4.66, 5.13, 5.95], "O57": [5.74, 7.42, 6.9], "O58": [7.32, 7.23, 9.29], "O59": [0.99, 1.46, 6.32], "O60": [2.79, 7.69, 7.61], "O61": [0.53, 0.34, 10.2], "O62": [7.14, 1.96, 10.75], "O63": [0.31, 8.46, 8.47], "O64": [6.81, 9.99, 0.74], "O65": [9.6, 6.25, 8.82], "O66": [7.54, 4.67, 2.09], "O67": [2.15, 6.25, 10.26], "O68": [5.98, 4.94, 8.21], "O69": [3.77, 3.03, 2.38], "O70": [11.19, 6.23, 2.79], "O71": [7.97, 4.44, 10.28], "O72": [5.27, 4.54, 0.44], "Zr73": [6.42, 3.89, 6.37], "Zr74": [3.07, 7.94, 0.08], "Zr75": [6.74, 1.24, 4.27], "Zr76": [5.82, 5.89, 1.76], "Zr77": [6.13, 8.51, 10.31], "Zr78": [9.62, 4.12, 9.04], "Zr79": [8.42, 3.24, 0.89], "Zr80": [3.2, 1.03, 2.34], "Zr81": [0.26, 2.06, 0.53], "Zr82": [7.96, 0.06, 10.62], "Zr83": [11.11, 0.8, 8.26], "Zr84": [11.08, 8.49, 2.81], "Zr85": [0.84, 6.49, 8.65], "Zr86": [8.92, 6.85, 10.73], "Zr87": [10.99, 9.47, 10.43], "Zr88": [6.07, 3.49, 9.68], "Zr89": [9.68, 0.8, 2.75], "Zr90": [4.27, 6.28, 7.85], "Zr91": [3.67, 3.69, 4.51], "Zr92": [6.09, 0.3, 7.6], "Zr93": [0.67, 5.75, 0.69], "Zr94": [7.34, 8.83, 2.36], "Zr95": [0.93, 0.61, 4.47], "Zr96": [1.55, 3.49, 7.53], "Zr97": [9.26, 9.5, 5.44], "Zr98": [7.84, 6.55, 7.5], "Zr99": [3.29, 3.73, 0.51], "Zr100": [2.96, 0.88, 6.88], "Zr101": [2.69, -0.08, 9.9], "Zr102": [9.7, 3.31, 5.79], "Zr103": [1.42, 8.63, 6.53], "Zr104": [9.01, 5.92, 2.86], "Zr105": [5.75, 6.85, 4.9], "Zr106": [2.85, 6.77, 3.14], "Zr107": [4.32, 9.78, 4.24], "Zr108": [0.25, 5.83, 4.84], "Ru109": [3.38, 10.38, 1.04]}}, "gap_in_hse06_ev": 5.26, "gap_in_r2scan_ev": 4.09, "levels": [{"charges": "+4/+3", "above_valence_edge_in_hse06_ev": 1.6, "below_conduction_edge_in_hse06_ev": 3.66, "above_valence_edge_in_r2scan_ev": 0.91}, {"charges": "+3/+2", "above_valence_edge_in_hse06_ev": 2.38, "below_conduction_edge_in_hse06_ev": 2.88, "above_valence_edge_in_r2scan_ev": 1.59}, {"charges": "+2/+1", "above_valence_edge_in_hse06_ev": 3.81, "below_conduction_edge_in_hse06_ev": 1.45, "above_valence_edge_in_r2scan_ev": 2.93}, {"charges": "+1/0", "above_valence_edge_in_hse06_ev": 3.08, "below_conduction_edge_in_hse06_ev": 2.18, "above_valence_edge_in_r2scan_ev": 2.24}, {"charges": "+2/0", "above_valence_edge_in_hse06_ev": 3.45, "below_conduction_edge_in_hse06_ev": 1.81, "above_valence_edge_in_r2scan_ev": 2.59}], "vertical_levels": [{"from_charge": "+4", "to_charge": "+3", "above_valence_edge_in_hse06_ev": 2.96, "below_conduction_edge_in_hse06_ev": 2.3}, {"from_charge": "+3", "to_charge": "+4", "above_valence_edge_in_hse06_ev": 0.39, "below_conduction_edge_in_hse06_ev": 4.87}, {"from_charge": "+3", "to_charge": "+2", "above_valence_edge_in_hse06_ev": 3.1, "below_conduction_edge_in_hse06_ev": 2.16}, {"from_charge": "+2", "to_charge": "+3", "above_valence_edge_in_hse06_ev": 0.91, "below_conduction_edge_in_hse06_ev": 4.35}, {"from_charge": "+1", "to_charge": "+2", "above_valence_edge_in_hse06_ev": 2.36, "below_conduction_edge_in_hse06_ev": 2.9}, {"from_charge": "+1", "to_charge": "0", "above_valence_edge_in_hse06_ev": 3.93, "below_conduction_edge_in_hse06_ev": 1.33}], "u_by_charge_in_hse06_ev": {"+3": 0.78, "+2": 1.43, "+1": -0.73}, "states_in_hse06": [{"charge": "+4", "unpaired_electrons": 2, "carriers": "on or beside the defect", "lowest_of_the_charges_tried_at_fermi_levels": "below 1.60 eV", "formation_energy_in_r2scan_ev": -4.19, "correction_included_in_hse06_ev": 2.11, "bonds_of_the_added_Ru": "O at 1.80, O at 1.98, O at 2.01, O at 2.04, O at 2.06, O at 2.07 Å", "atoms_with_most_spin": [{"atom": "Ru109", "spin": 1.37}, {"atom": "O7", "spin": 0.38, "from_the_added_atom_angstrom": 1.8, "bonds": "Ru at 1.80, Zr at 2.08 Å"}, {"atom": "O26", "spin": 0.11, "from_the_added_atom_angstrom": 2.0, "bonds": "Ru at 2.04, Zr at 2.21, Zr at 2.38, Zr at 2.65 Å"}], "other_minima": [{"uncorrected_energy_over_this_in_hse06_ev": 0.49, "unpaired_electrons": 2}], "unpaired_electrons_tried_in_either_method": [0, 2, 4], "starts": {"HSE06": 2, "r²SCAN": 19}, "largest_force_ev_per_angstrom": 0.026, "relaxed_positions_of_atoms_that_moved_over_0.15_angstrom": {"O6": [5.47, 2.67, 4.74], "O7": [4.81, 0.99, 1.79], "O8": [5.97, 10.03, 3.31], "O10": [4.13, 3.43, 9.7], "O13": [2.46, 1.74, 0.27], "O14": [1.23, 3.98, 0.59], "O20": [3.48, 5.83, 1.21], "O26": [4.6, 8.0, 1.54], "O27": [7.03, 7.2, 3.31], "O38": [9.21, 0.78, 0.74], "O45": [7.26, 5.46, 5.51], "O47": [4.16, 7.86, 4.39], "O51": [1.64, 7.5, 1.64], "O52": [3.2, 10.15, 2.57], "O57": [5.83, 7.27, 6.82], "O60": [3.11, 7.78, 7.2], "O64": [6.71, 9.94, 0.61], "O66": [7.51, 4.83, 2.17], "O67": [2.0, 6.21, 10.27], "O69": [3.46, 3.26, 2.42], "O72": [5.47, 4.31, 0.52], "Zr77": [6.16, 8.39, 10.14], "Zr80": [2.83, 1.36, 2.26], "Zr81": [0.21, 2.21, 0.44], "Zr85": [0.62, 6.41, 8.65], "Zr93": [0.46, 5.82, 0.7], "Zr94": [7.54, 8.87, 2.23], "Zr95": [0.8, 0.7, 4.6], "Zr99": [3.35, 3.94, 0.42], "Zr105": [5.76, 6.59, 4.93], "Zr107": [4.16, 9.8, 4.31], "Ru109": [4.95, 10.01, 1.5]}}, {"charge": "+3", "unpaired_electrons": 1, "carriers": "on or beside the defect", "lowest_of_the_charges_tried_at_fermi_levels": "above 1.60 eV and below 2.38 eV", "formation_energy_in_r2scan_ev": -3.28, "correction_included_in_hse06_ev": 1.41, "bonds_of_the_added_Ru": "O at 2.02, O at 2.02, O at 2.05, O at 2.07, O at 2.07, O at 2.11 Å", "atoms_with_most_spin": [{"atom": "Ru109", "spin": 0.78}], "other_minima": [{"uncorrected_energy_over_this_in_hse06_ev": 0.09, "unpaired_electrons": 1}, {"uncorrected_energy_over_this_in_hse06_ev": 0.55, "unpaired_electrons": 1}], "unpaired_electrons_tried_in_either_method": [1, 3, 5], "starts": {"HSE06": 3, "r²SCAN": 16}, "largest_force_ev_per_angstrom": 0.029, "relaxed_positions_of_atoms_that_moved_over_0.15_angstrom": {"O7": [4.92, 0.64, 2.97], "O8": [6.02, 9.29, 3.48], "O15": [4.62, 7.19, 9.65], "O20": [2.85, 5.63, 1.3], "O26": [4.49, 7.73, 1.55], "O34": [9.29, 7.77, 1.88], "O38": [9.1, 0.91, 0.8], "O45": [7.22, 5.49, 5.58], "O47": [4.04, 7.81, 4.5], "O48": [4.41, 9.58, 10.88], "O52": [3.12, 9.91, 2.63], "O57": [5.83, 7.32, 6.81], "O60": [3.04, 7.81, 7.28], "O69": [3.59, 3.1, 2.43], "Zr77": [6.18, 8.39, 10.18], "Zr80": [2.95, 1.16, 2.37], "Zr85": [0.64, 6.42, 8.62], "Zr94": [7.59, 8.81, 2.25], "Zr95": [0.78, 0.69, 4.63], "Zr105": [5.75, 6.65, 4.88], "Ru109": [4.97, 9.74, 1.71]}}, {"charge": "+2", "unpaired_electrons": 2, "carriers": "on or beside the defect", "lowest_of_the_charges_tried_at_fermi_levels": "above 2.38 eV and below 3.45 eV", "formation_energy_in_r2scan_ev": -1.69, "correction_included_in_hse06_ev": 0.84, "bonds_of_the_added_Ru": "O at 1.98, O at 1.98, O at 1.99, O at 2.02 Å", "atoms_with_most_spin": [{"atom": "Ru109", "spin": 1.66}], "other_minima": [{"uncorrected_energy_over_this_in_hse06_ev": 0.37, "unpaired_electrons": 2}], "unpaired_electrons_tried_in_either_method": [0, 2, 4], "starts": {"HSE06": 3, "r²SCAN": 16}, "largest_force_ev_per_angstrom": 0.02, "relaxed_positions_of_atoms_that_moved_over_0.15_angstrom": {"O1": [10.96, 10.32, 6.41], "O3": [2.57, 1.68, 4.38], "O7": [5.26, 0.37, 3.31], "O8": [6.25, 8.83, 4.21], "O13": [2.47, 1.59, 0.41], "O52": [3.28, 10.04, 2.54], "O60": [3.04, 7.81, 7.32], "Zr77": [6.18, 8.37, 10.2], "Zr80": [2.79, 1.21, 2.42], "Zr85": [0.65, 6.43, 8.62], "Zr95": [0.73, 0.62, 4.7], "Ru109": [4.96, 10.23, 1.45]}}, {"charge": "+1", "unpaired_electrons": 3, "carriers": "on or beside the defect", "formation_energy_in_r2scan_ev": 1.24, "correction_included_in_hse06_ev": 0.34, "bonds_of_the_added_Ru": "O at 2.11, O at 2.12, O at 2.13, O at 2.30, O at 2.48 Å", "atoms_with_most_spin": [{"atom": "Ru109", "spin": 2.41}, {"atom": "O48", "spin": 0.12, "from_the_added_atom_angstrom": 2.1, "bonds": "Zr at 2.09, Ru at 2.11, Zr at 2.15, Zr at 2.32 Å"}, {"atom": "O7", "spin": 0.11, "from_the_added_atom_angstrom": 2.3, "bonds": "Zr at 2.10, Zr at 2.17, Ru at 2.30, Zr at 2.35 Å"}, {"atom": "O52", "spin": 0.11, "from_the_added_atom_angstrom": 2.1, "bonds": "Zr at 2.02, Zr at 2.08, Ru at 2.13 Å"}], "unpaired_electrons_tried_in_either_method": [1, 3, 5], "starts": {"HSE06": 2, "r²SCAN": 15}, "largest_force_ev_per_angstrom": 0.019, "relaxed_positions_of_atoms_that_moved_over_0.15_angstrom": {"O3": [2.61, 1.69, 4.39], "O7": [5.07, 0.53, 3.34], "O48": [4.41, 9.47, 10.43], "O52": [3.17, 9.93, 2.71], "O60": [3.04, 7.81, 7.36], "Zr74": [3.02, 7.82, -0.04], "Zr77": [6.17, 8.37, 10.17], "Zr80": [2.99, 1.14, 2.45], "Zr85": [0.63, 6.42, 8.61], "Zr95": [0.79, 0.63, 4.63], "Ru109": [4.81, 9.97, 1.35]}}, {"charge": "0", "unpaired_electrons": 2, "carriers": "on or beside the defect", "lowest_of_the_charges_tried_at_fermi_levels": "above 3.45 eV", "formation_energy_in_r2scan_ev": 3.48, "bonds_of_the_added_Ru": "O at 2.07, O at 2.19, O at 2.25, O at 2.30, O at 2.54 Å", "atoms_with_most_spin": [{"atom": "Ru109", "spin": 1.57}, {"atom": "O7", "spin": 0.11, "from_the_added_atom_angstrom": 2.3, "bonds": "Zr at 2.09, Zr at 2.16, Zr at 2.30, Ru at 2.30 Å"}], "unpaired_electrons_tried_in_either_method": [0, 2, 4], "starts": {"HSE06": 2, "r²SCAN": 18}, "largest_force_ev_per_angstrom": 0.028, "relaxed_positions_of_atoms_that_moved_over_0.15_angstrom": {"O7": [5.07, 0.56, 3.36], "O8": [6.29, 8.85, 4.3], "O26": [4.33, 7.42, 1.62], "O48": [4.37, 9.48, 10.41], "O52": [3.14, 9.92, 2.69], "O60": [3.02, 7.79, 7.37], "Zr80": [3.04, 1.09, 2.41], "Zr85": [0.67, 6.43, 8.64], "Zr95": [0.82, 0.63, 4.58], "Ru109": [4.94, 9.88, 1.44]}}]}